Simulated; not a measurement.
{"material": "amorphous Si₀.₈Al₀.₂O₁.₆₃N₀.₁₈ on GaN", "family": "amorphous insulators on GaN and silicon carbide", "design": {"channel": "GaN", "host": "Si", "guest": "Al", "share": 0.2, "nitrogen": 0.1}, "what": "one periodic stack of amorphous Si₀.₈Al₀.₂O₁.₆₃N₀.₁₈ and GaN(0001), with two interfaces", "formula": "Al9Ga120H18N129O81Si36", "method": "Quenched from the melt with the learned potential PET-MAD, and partly relaxed in r²SCAN with the channel's inner planes held. The barriers use this stack's line-up, HSE06 edges for the channel, and dielectric-dependent PBE0 edges for the vibrating glass. The channel is two mirrored halves, whose backs are capped with hydrogen and face each other across a gap.", "check_against_measurements": {"summary": "Barriers for holes were compared with 18 photoemission values from three groups, mostly of simple oxides on GaN. A change of insulator within one group's values was 0.63 eV off, against 1.03 eV for predicting no change, but among the metal oxides alone it was hardly better than predicting no change. Barriers for electrons failed the same check (1.6 eV off, no better than no change), and oxynitrides, the interface's own dipole and the other properties are unchecked.", "properties": {"barrier for holes": {"bar": "missed, with an error in a change of 0.63 eV, where 0.5 was allowed and predicting no change gives 1.03", "least_change_taken_as_resolved": "0.65 eV"}}, "failed": {"barrier for electrons": "an error in a change of 1.63 eV, against a bar of 0.50 and 1.60 for predicting no change"}}, "known_limit": "Against 12 measured cases on GaN and SiC, ten of this method's conduction edges were within about 0.8 eV, as often high as low. MgO's was about 3 eV too low, and that of an oxide of Al and Ti 1.5 eV too high. So a change in the barrier for electrons between insulators was no better than predicting none.", "caveats": ["By our own rule, a cell is partly crystallised if its cations' strongest Bragg peak is over half a perfect crystal's. Glassy ones have 0.15 to 0.4 of it, and some lie between.", "The hybrid's gaps of these glasses can miss those of real films by about 2 eV either way. Silica's is 9.9 eV against a measured 8.9 (Afanas'ev and Stesmans, 2000), and MgO's barriers on GaN are 2.3 eV for holes and 0.1 for electrons, against a measured 1.2 and 2.8 (Supardan and colleagues, 2019)."], "against_photoemission": "This very pair wasn't compared. In the check's SiO₂ on GaN, the barrier for holes is within 0.1 eV of the median of 2 series of measurements (whose values span 1.2 eV). Nitrogen moves the valence edge, and this design may miss by another amount.", "quench_ps": 13.8, "partly_crystallised": false, "strongest_bragg_peak_of_the_cations": 0.216, "barriers_ev": {"electrons": 3.781, "holes": 1.288}, "r2scan_gap_at_one_k_point_ev": 0.171, "largest_force_left_ev_angstrom": 0.051, "structure_from_learned_potential": {"lattice_angstrom": [[9.567, 5.524, 0.0], [-9.567, 5.524, 0.0], [0.0, 0.0, 47.452]], "sites_fractional": [["Ga", 0.001, 0.5021, 0.5915], ["Ga", 0.1746, 0.8269, 0.5939], ["Ga", 0.9919, 0.9866, 0.5892], ["Ga", 0.1697, 0.3287, 0.5965], ["Ga", 0.3294, 0.6584, 0.5912], ["Ga", 0.3394, 0.1672, 0.5935], ["Ga", 0.5034, 0.4965, 0.5911], ["Ga", 0.6655, 0.8385, 0.5891], ["Ga", 0.5033, 0.0042, 0.5886], ["Ga", 0.6681, 0.335, 0.5874], ["Ga", 0.8346, 0.6791, 0.5888], ["Ga", 0.8348, 0.1744, 0.5921], ["N", 0.1665, 0.6625, 0.577], ["N", 0.3323, 0.9989, 0.5786], ["N", 0.1641, 0.1592, 0.5808], ["N", 0.3338, 0.492, 0.5792], ["N", 0.4965, 0.8299, 0.5776], ["N", 0.4993, 0.3304, 0.576], ["N", 0.6633, 0.6699, 0.5772], ["N", 0.8331, 0.0063, 0.578], ["N", 0.6716, 0.1709, 0.5756], ["N", 0.8336, 0.5082, 0.5775], ["N", 0.012, 0.8317, 0.5768], ["N", 0.0078, 0.3353, 0.5793], ["Ga", 0.1664, 0.6666, 0.5366], ["Ga", 0.3319, 0.9998, 0.5372], ["Ga", 0.1674, 0.167, 0.538], ["Ga", 0.3326, 0.498, 0.5376], ["Ga", 0.4987, 0.8322, 0.5363], ["Ga", 0.4992, 0.3325, 0.5358], ["Ga", 0.6654, 0.6662, 0.536], ["Ga", 0.8334, 0.0019, 0.5363], ["Ga", 0.6678, 0.1671, 0.5354], ["Ga", 0.8342, 0.5013, 0.5362], ["Ga", 0.003, 0.8331, 0.5361], ["Ga", 0.0023, 0.3338, 0.5377], ["N", 0.0, 0.5, 0.5231], ["N", 0.1667, 0.8333, 0.5231], ["N", 0.0, 0.0, 0.5231], ["N", 0.1667, 0.3333, 0.5231], ["N", 0.3333, 0.6667, 0.5231], ["N", 0.3333, 0.1667, 0.5231], ["N", 0.5, 0.5, 0.5231], ["N", 0.6667, 0.8333, 0.5231], ["N", 0.5, 0.0, 0.5231], ["N", 0.6667, 0.3333, 0.5231], ["N", 0.8333, 0.6667, 0.5231], ["N", 0.8333, 0.1667, 0.5231], ["Ga", 0.0, 0.5, 0.4818], ["Ga", 0.1667, 0.8333, 0.4818], ["Ga", 0.0, 0.0, 0.4818], ["Ga", 0.1667, 0.3333, 0.4818], ["Ga", 0.3333, 0.6667, 0.4818], ["Ga", 0.3333, 0.1667, 0.4818], ["Ga", 0.5, 0.5, 0.4818], ["Ga", 0.6667, 0.8333, 0.4818], ["Ga", 0.5, 0.0, 0.4818], ["Ga", 0.6667, 0.3333, 0.4818], ["Ga", 0.8333, 0.6667, 0.4818], ["Ga", 0.8333, 0.1667, 0.4818], ["N", 0.1667, 0.6667, 0.4683], ["N", 0.3333, 1.0, 0.4683], ["N", 0.1667, 0.1667, 0.4683], ["N", 0.3333, 0.5, 0.4683], ["N", 0.5, 0.8333, 0.4683], ["N", 0.5, 0.3333, 0.4683], ["N", 0.6667, 0.6667, 0.4683], ["N", 0.8333, 1.0, 0.4683], ["N", 0.6667, 0.1667, 0.4683], ["N", 0.8333, 0.5, 0.4683], ["N", 0.0, 0.8333, 0.4683], ["N", 1.0, 0.3333, 0.4683], ["Ga", 0.1667, 0.6667, 0.4271], ["Ga", 0.3333, 1.0, 0.4271], ["Ga", 0.1667, 0.1667, 0.4271], ["Ga", 0.3333, 0.5, 0.4271], ["Ga", 0.5, 0.8333, 0.4271], ["Ga", 0.5, 0.3333, 0.4271], ["Ga", 0.6667, 0.6667, 0.4271], ["Ga", 0.8333, 1.0, 0.4271], ["Ga", 0.6667, 0.1667, 0.4271], ["Ga", 0.8333, 0.5, 0.4271], ["Ga", 0.0, 0.8333, 0.4271], ["Ga", 1.0, 0.3333, 0.4271], ["N", 0.0, 0.5, 0.4136], ["N", 0.1667, 0.8333, 0.4136], ["N", 0.0, 0.0, 0.4136], ["N", 0.1667, 0.3333, 0.4136], ["N", 0.3333, 0.6667, 0.4136], ["N", 0.3333, 0.1667, 0.4136], ["N", 0.5, 0.5, 0.4136], ["N", 0.6667, 0.8333, 0.4136], ["N", 0.5, 0.0, 0.4136], ["N", 0.6667, 0.3333, 0.4136], ["N", 0.8333, 0.6667, 0.4136], ["N", 0.8333, 0.1667, 0.4136], ["Ga", 0.0, 0.5, 0.3724], ["Ga", 0.1667, 0.8333, 0.3724], ["Ga", 0.0, 0.0, 0.3724], ["Ga", 0.1667, 0.3333, 0.3724], ["Ga", 0.3333, 0.6667, 0.3724], ["Ga", 0.3333, 0.1667, 0.3724], ["Ga", 0.5, 0.5, 0.3724], ["Ga", 0.6667, 0.8333, 0.3724], ["Ga", 0.5, 0.0, 0.3724], ["Ga", 0.6667, 0.3333, 0.3724], ["Ga", 0.8333, 0.6667, 0.3724], ["Ga", 0.8333, 0.1667, 0.3724], ["N", 0.1667, 0.6667, 0.3589], ["N", 0.3333, 1.0, 0.3589], ["N", 0.1667, 0.1667, 0.3589], ["N", 0.3333, 0.5, 0.3589], ["N", 0.5, 0.8333, 0.3589], ["N", 0.5, 0.3333, 0.3589], ["N", 0.6667, 0.6667, 0.3589], ["N", 0.8333, 1.0, 0.3589], ["N", 0.6667, 0.1667, 0.3589], ["N", 0.8333, 0.5, 0.3589], ["N", 0.0, 0.8333, 0.3589], ["N", 1.0, 0.3333, 0.3589], ["H", 0.3333, 1.0, 0.3374], ["H", 0.1667, 0.1667, 0.3374], ["H", 0.3333, 0.5, 0.3374], ["H", 0.5, 0.8333, 0.3374], ["H", 0.6667, 0.6667, 0.3374], ["H", 0.6667, 0.1667, 0.3374], ["H", 0.8333, 0.5, 0.3374], ["H", 0.0, 0.8333, 0.3374], ["H", 1.0, 0.3333, 0.3374], ["Ga", 0.983, 0.4912, 0.0023], ["Ga", 0.1721, 0.8427, 0.9999], ["Ga", 0.0003, 0.007, 0.9968], ["Ga", 0.1465, 0.306, 0.9974], ["Ga", 0.3331, 0.665, 0.0017], ["Ga", 0.3417, 0.1699, 0.0006], ["Ga", 0.4952, 0.4987, 0.9977], ["Ga", 0.6659, 0.8355, 0.0056], ["Ga", 0.5022, 0.0012, 0.0024], ["Ga", 0.6837, 0.3421, 0.0024], ["Ga", 0.8444, 0.675, 0.9999], ["Ga", 0.8312, 0.1704, 0.9997], ["N", 0.1616, 0.6643, 0.0108], ["N", 0.3382, 0.0029, 0.0156], ["N", 0.1734, 0.1628, 0.014], ["N", 0.3228, 0.4858, 0.0109], ["N", 0.4996, 0.8339, 0.016], ["N", 0.5108, 0.3422, 0.0118], ["N", 0.6658, 0.6654, 0.0104], ["N", 0.8324, 0.0035, 0.0139], ["N", 0.6683, 0.1691, 0.015], ["N", 0.8351, 0.5144, 0.0177], ["N", 0.0051, 0.842, 0.013], ["N", 0.9994, 0.3323, 0.0133], ["Ga", 0.1656, 0.6671, 0.0541], ["Ga", 0.3337, 0.0006, 0.0555], ["Ga", 0.1673, 0.1657, 0.0545], ["Ga", 0.3311, 0.4962, 0.0536], ["Ga", 0.4996, 0.8341, 0.0564], ["Ga", 0.5013, 0.3343, 0.0542], ["Ga", 0.6669, 0.6648, 0.0545], ["Ga", 0.8353, 0.002, 0.055], ["Ga", 0.6672, 0.1667, 0.0554], ["Ga", 0.8336, 0.5018, 0.0569], ["Ga", 0.0012, 0.8354, 0.0541], ["Ga", 0.0006, 0.3328, 0.0547], ["N", 0.0, 0.5, 0.0682], ["N", 0.1667, 0.8333, 0.0682], ["N", 0.0, 0.0, 0.0682], ["N", 0.1667, 0.3333, 0.0682], ["N", 0.3333, 0.6667, 0.0682], ["N", 0.3333, 0.1667, 0.0682], ["N", 0.5, 0.5, 0.0682], ["N", 0.6667, 0.8333, 0.0682], ["N", 0.5, 0.0, 0.0682], ["N", 0.6667, 0.3333, 0.0682], ["N", 0.8333, 0.6667, 0.0682], ["N", 0.8333, 0.1667, 0.0682], ["Ga", 0.0, 0.5, 0.1095], ["Ga", 0.1667, 0.8333, 0.1095], ["Ga", 0.0, 0.0, 0.1095], ["Ga", 0.1667, 0.3333, 0.1095], ["Ga", 0.3333, 0.6667, 0.1095], ["Ga", 0.3333, 0.1667, 0.1095], ["Ga", 0.5, 0.5, 0.1095], ["Ga", 0.6667, 0.8333, 0.1095], ["Ga", 0.5, 0.0, 0.1095], ["Ga", 0.6667, 0.3333, 0.1095], ["Ga", 0.8333, 0.6667, 0.1095], ["Ga", 0.8333, 0.1667, 0.1095], ["N", 0.1667, 0.6667, 0.123], ["N", 0.3333, 1.0, 0.123], ["N", 0.1667, 0.1667, 0.123], ["N", 0.3333, 0.5, 0.123], ["N", 0.5, 0.8333, 0.123], ["N", 0.5, 0.3333, 0.123], ["N", 0.6667, 0.6667, 0.123], ["N", 0.8333, 1.0, 0.123], ["N", 0.6667, 0.1667, 0.123], ["N", 0.8333, 0.5, 0.123], ["N", 0.0, 0.8333, 0.123], ["N", 1.0, 0.3333, 0.123], ["Ga", 0.1667, 0.6667, 0.1642], ["Ga", 0.3333, 1.0, 0.1642], ["Ga", 0.1667, 0.1667, 0.1642], ["Ga", 0.3333, 0.5, 0.1642], ["Ga", 0.5, 0.8333, 0.1642], ["Ga", 0.5, 0.3333, 0.1642], ["Ga", 0.6667, 0.6667, 0.1642], ["Ga", 0.8333, 1.0, 0.1642], ["Ga", 0.6667, 0.1667, 0.1642], ["Ga", 0.8333, 0.5, 0.1642], ["Ga", 0.0, 0.8333, 0.1642], ["Ga", 1.0, 0.3333, 0.1642], ["N", 0.0, 0.5, 0.1777], ["N", 0.1667, 0.8333, 0.1777], ["N", 0.0, 0.0, 0.1777], ["N", 0.1667, 0.3333, 0.1777], ["N", 0.3333, 0.6667, 0.1777], ["N", 0.3333, 0.1667, 0.1777], ["N", 0.5, 0.5, 0.1777], ["N", 0.6667, 0.8333, 0.1777], ["N", 0.5, 0.0, 0.1777], ["N", 0.6667, 0.3333, 0.1777], ["N", 0.8333, 0.6667, 0.1777], ["N", 0.8333, 0.1667, 0.1777], ["Ga", 0.0, 0.5, 0.2189], ["Ga", 0.1667, 0.8333, 0.2189], ["Ga", 0.0, 0.0, 0.2189], ["Ga", 0.1667, 0.3333, 0.2189], ["Ga", 0.3333, 0.6667, 0.2189], ["Ga", 0.3333, 0.1667, 0.2189], ["Ga", 0.5, 0.5, 0.2189], ["Ga", 0.6667, 0.8333, 0.2189], ["Ga", 0.5, 0.0, 0.2189], ["Ga", 0.6667, 0.3333, 0.2189], ["Ga", 0.8333, 0.6667, 0.2189], ["Ga", 0.8333, 0.1667, 0.2189], ["N", 0.1667, 0.6667, 0.2324], ["N", 0.3333, 1.0, 0.2324], ["N", 0.1667, 0.1667, 0.2324], ["N", 0.3333, 0.5, 0.2324], ["N", 0.5, 0.8333, 0.2324], ["N", 0.5, 0.3333, 0.2324], ["N", 0.6667, 0.6667, 0.2324], ["N", 0.8333, 1.0, 0.2324], ["N", 0.6667, 0.1667, 0.2324], ["N", 0.8333, 0.5, 0.2324], ["N", 0.0, 0.8333, 0.2324], ["N", 1.0, 0.3333, 0.2324], ["H", 0.3333, 1.0, 0.2539], ["H", 0.1667, 0.1667, 0.2539], ["H", 0.3333, 0.5, 0.2539], ["H", 0.5, 0.8333, 0.2539], ["H", 0.6667, 0.6667, 0.2539], ["H", 0.6667, 0.1667, 0.2539], ["H", 0.8333, 0.5, 0.2539], ["H", 0.0, 0.8333, 0.2539], ["H", 1.0, 0.3333, 0.2539], ["O", 0.7619, 0.5225, 0.867], ["Si", 0.4633, 0.3845, 0.8688], ["Si", 0.9905, 0.0295, 0.6884], ["N", 0.0484, 0.8562, 0.9124], ["O", 0.3686, 0.4115, 0.6799], ["O", 0.8855, 0.8998, 0.9646], ["O", 0.893, 0.8046, 0.8657], ["O", 0.0132, 0.6504, 0.8541], ["O", 0.4769, 0.7053, 0.7575], ["O", 0.9355, 0.1022, 0.7109], ["O", 0.6714, 0.4378, 0.9366], ["O", 0.8282, 0.2043, 0.6301], ["Si", 0.8553, 0.4629, 0.7], ["N", 0.4262, 0.304, 0.7258], ["Si", 0.5385, 0.3452, 0.6409], ["O", 0.7172, 0.6931, 0.9251], ["O", 0.6179, 0.9623, 0.7706], ["Si", 0.9442, 0.6757, 0.7885], ["O", 0.2185, 0.5014, 0.9364], ["Si", 0.6307, 0.9375, 0.8564], ["Si", 0.2395, 0.1351, 0.8083], ["O", 0.6152, 0.0445, 0.6797], ["N", 0.1663, 0.2216, 0.8212], ["Si", 0.0495, 0.9516, 0.7625], ["O", 0.1605, 0.0275, 0.7375], ["Si", 0.8777, 0.6671, 0.8499], ["O", 0.6765, 0.9325, 0.9344], ["Si", 0.1981, 0.8523, 0.9091], ["Si", 0.2559, 0.7205, 0.6498], ["Si", 0.5507, 0.8544, 0.7438], ["O", 0.3664, 0.0376, 0.6972], ["Si", 0.7831, 0.6939, 0.6938], ["Si", 0.5977, 0.523, 0.9272], ["O", 0.809, 0.3058, 0.8672], ["O", 0.3661, 0.8521, 0.7949], ["Al", 0.3154, 0.5542, 0.7566], ["O", 0.189, 0.2975, 0.6345], ["O", 0.814, 0.3537, 0.6745], ["O", 0.3609, 0.4324, 0.7677], ["O", 0.8708, 0.2604, 0.8171], ["O", 0.1109, 0.3626, 0.6819], ["Si", 0.1368, 0.5033, 0.6991], ["O", 0.3983, 0.2081, 0.6304], ["O", 0.1607, 0.6207, 0.6755], ["O", 0.6853, 0.8835, 0.7257], ["O", 0.9219, 0.0062, 0.6573], ["O", 0.5803, 0.8695, 0.8251], ["O", 0.7202, 0.267, 0.7706], ["Si", 0.4304, 0.3412, 0.7611], ["O", 0.9648, 0.7811, 0.7631], ["O", 0.2512, 0.5388, 0.7226], ["N", 0.3862, 0.2149, 0.7857], ["Al", 0.9028, 0.7925, 0.9387], ["N", 0.8248, 0.6452, 0.8154], ["O", 0.5645, 0.3604, 0.6746], ["Si", 0.8866, 0.2303, 0.8508], ["Si", 0.7319, 0.2456, 0.8036], ["O", 0.4761, 0.5057, 0.9522], ["O", 0.0395, 0.2797, 0.863], ["Si", 0.6423, 0.0568, 0.9432], ["O", 0.6614, 0.8843, 0.6354], ["O", 0.6373, 0.1458, 0.9171], ["O", 0.892, 0.6572, 0.9616], ["Si", 0.4523, 0.957, 0.694], ["O", 0.7378, 0.7253, 0.6632], ["Si", 0.7053, 0.3618, 0.8584], ["O", 0.6774, 0.3339, 0.6282], ["Al", 0.6434, 0.7987, 0.91], ["N", 0.4998, 0.0129, 0.963], ["O", 0.7339, 0.4012, 0.7245], ["O", 0.7948, 0.1336, 0.9607], ["N", 0.4062, 0.8381, 0.6666], ["O", 0.2122, 0.9101, 0.9635], ["O", 0.4186, 0.6963, 0.968], ["O", 0.3019, 0.6337, 0.6287], ["Si", 0.2115, 0.3132, 0.6678], ["O", 0.0384, 0.1635, 0.9686], ["O", 0.3256, 0.0955, 0.8327], ["O", 0.5239, 0.456, 0.8389], ["Si", 0.9853, 0.9297, 0.8885], ["Si", 0.8269, 0.3412, 0.6412], ["Al", 0.292, 0.1239, 0.7134], ["Si", 0.3632, 0.0335, 0.9525], ["O", 0.9926, 0.4758, 0.7144], ["O", 0.5815, 0.0919, 0.8093], ["O", 0.5338, 0.0007, 0.8673], ["O", 0.2382, 0.8335, 0.8771], ["O", 0.9549, 0.4819, 0.6286], ["O", 0.9185, 0.9825, 0.7597], ["Si", 0.148, 0.2199, 0.8553], ["Si", 0.3876, 0.5948, 0.9419], ["O", 0.5367, 0.0286, 0.6254], ["O", 0.8599, 0.8369, 0.6163], ["O", 0.2987, 0.3112, 0.8726], ["O", 0.2488, 0.6719, 0.8351], ["O", 0.8818, 0.5269, 0.7721], ["Si", 0.5618, 0.9503, 0.6505], ["Si", 0.8496, 0.9563, 0.7289], ["O", 0.5441, 0.2719, 0.8746], ["O", 0.1839, 0.7952, 0.6317], ["O", 0.7918, 0.0655, 0.8546], ["O", 0.8295, 0.3834, 0.9748], ["Al", 0.8419, 0.4869, 0.9461], ["Al", 0.4756, 0.1746, 0.8131], ["Si", 0.4999, 0.4208, 0.6983], ["O", 0.6272, 0.5799, 0.7074], ["O", 0.558, 0.4879, 0.6271], ["Al", 0.8849, 0.042, 0.9456], ["O", 0.1205, 0.9929, 0.7931], ["O", 0.1573, 0.5661, 0.8849], ["O", 0.4676, 0.6745, 0.9147], ["Al", 0.509, 0.1001, 0.8917], ["O", 0.9723, 0.4901, 0.9261], ["O", 0.869, 0.6111, 0.691], ["Si", 0.7942, 0.8626, 0.6447], ["Si", 0.74, 0.4126, 0.7577], ["O", 0.2049, 0.7313, 0.9275], ["O", 0.6387, 0.8244, 0.8751], ["O", 0.0885, 0.0709, 0.8727], ["Si", 0.1343, 0.5662, 0.9185], ["O", 0.6153, 0.4434, 0.7717], ["O", 0.1633, 0.146, 0.6843], ["O", 0.2152, 0.5778, 0.782], ["O", 0.0952, 0.7188, 0.8009], ["O", 0.3488, 0.012, 0.9162], ["Al", 0.6469, 0.491, 0.8112], ["Si", 0.5312, 0.9267, 0.7992], ["Si", 0.1671, 0.68, 0.862], ["O", 0.4564, 0.8969, 0.725], ["N", 0.6635, 0.3326, 0.8227], ["Si", 0.2296, 0.6979, 0.8017], ["N", 0.8982, 0.864, 0.7059], ["O", 0.8906, 0.9613, 0.9115], ["O", 0.5239, 0.4752, 0.8972], ["O", 0.379, 0.18, 0.9623]]}, "structure_after_r2scan": {"lattice_angstrom": [[9.567, 5.524, 0.0], [-9.567, 5.524, 0.0], [0.0, 0.0, 47.452]], "sites_fractional": [["Ga", 0.0012, 0.5022, 0.5915], ["Ga", 0.172, 0.8271, 0.5945], ["Ga", 0.9875, 0.9912, 0.5893], ["Ga", 0.1684, 0.3288, 0.5962], ["Ga", 0.331, 0.6615, 0.5924], ["Ga", 0.3381, 0.1658, 0.5936], ["Ga", 0.5007, 0.4948, 0.5908], ["Ga", 0.6745, 0.8353, 0.5874], ["Ga", 0.5041, 0.0011, 0.5901], ["Ga", 0.6651, 0.3332, 0.5878], ["Ga", 0.8289, 0.6703, 0.5876], ["Ga", 0.8332, 0.1763, 0.5923], ["N", 0.1669, 0.6642, 0.5773], ["N", 0.3326, 0.9971, 0.5791], ["N", 0.164, 0.1595, 0.5806], ["N", 0.3323, 0.4939, 0.5795], ["N", 0.5017, 0.8292, 0.5782], ["N", 0.4973, 0.3288, 0.5759], ["N", 0.6613, 0.6623, 0.5754], ["N", 0.8342, 0.0126, 0.5763], ["N", 0.6685, 0.1697, 0.576], ["N", 0.8323, 0.504, 0.577], ["N", 0.0047, 0.8319, 0.5788], ["N", 0.0073, 0.336, 0.5791], ["Ga", 0.1666, 0.6665, 0.5369], ["Ga", 0.3327, 0.9999, 0.5377], ["Ga", 0.1676, 0.1673, 0.538], ["Ga", 0.3323, 0.4986, 0.5379], ["Ga", 0.4991, 0.8322, 0.5368], ["Ga", 0.4992, 0.3325, 0.5359], ["Ga", 0.665, 0.6649, 0.5351], ["Ga", 0.8339, 0.0032, 0.5357], ["Ga", 0.6674, 0.1667, 0.5359], ["Ga", 0.8337, 0.5002, 0.5361], ["Ga", 0.0025, 0.8335, 0.5367], ["Ga", 0.002, 0.3337, 0.5378], ["N", 0.0, 0.5, 0.5231], ["N", 0.1667, 0.8333, 0.5231], ["N", 0.0, 0.0, 0.5231], ["N", 0.1667, 0.3333, 0.5231], ["N", 0.3333, 0.6667, 0.5231], ["N", 0.3333, 0.1667, 0.5231], ["N", 0.5, 0.5, 0.5231], ["N", 0.6667, 0.8333, 0.5231], ["N", 0.5, 0.0, 0.5231], ["N", 0.6667, 0.3333, 0.5231], ["N", 0.8333, 0.6667, 0.5231], ["N", 0.8333, 0.1667, 0.5231], ["Ga", 0.0, 0.5, 0.4818], ["Ga", 0.1667, 0.8333, 0.4818], ["Ga", 0.0, 0.0, 0.4818], ["Ga", 0.1667, 0.3333, 0.4818], ["Ga", 0.3333, 0.6667, 0.4818], ["Ga", 0.3333, 0.1667, 0.4818], ["Ga", 0.5, 0.5, 0.4818], ["Ga", 0.6667, 0.8333, 0.4818], ["Ga", 0.5, 0.0, 0.4818], ["Ga", 0.6667, 0.3333, 0.4818], ["Ga", 0.8333, 0.6667, 0.4818], ["Ga", 0.8333, 0.1667, 0.4818], ["N", 0.1667, 0.6667, 0.4683], ["N", 0.3333, 1.0, 0.4683], ["N", 0.1667, 0.1667, 0.4683], ["N", 0.3333, 0.5, 0.4683], ["N", 0.5, 0.8333, 0.4683], ["N", 0.5, 0.3333, 0.4683], ["N", 0.6667, 0.6667, 0.4683], ["N", 0.8333, 1.0, 0.4683], ["N", 0.6667, 0.1667, 0.4683], ["N", 0.8333, 0.5, 0.4683], ["N", 0.0, 0.8333, 0.4683], ["N", 1.0, 0.3333, 0.4683], ["Ga", 0.1667, 0.6667, 0.4271], ["Ga", 0.3333, 1.0, 0.4271], ["Ga", 0.1667, 0.1667, 0.4271], ["Ga", 0.3333, 0.5, 0.4271], ["Ga", 0.5, 0.8333, 0.4271], ["Ga", 0.5, 0.3333, 0.4271], ["Ga", 0.6667, 0.6667, 0.4271], ["Ga", 0.8333, 1.0, 0.4271], ["Ga", 0.6667, 0.1667, 0.4271], ["Ga", 0.8333, 0.5, 0.4271], ["Ga", 0.0, 0.8333, 0.4271], ["Ga", 1.0, 0.3333, 0.4271], ["N", 0.0, 0.5, 0.4136], ["N", 0.1667, 0.8333, 0.4136], ["N", 0.0, 0.0, 0.4136], ["N", 0.1667, 0.3333, 0.4136], ["N", 0.3333, 0.6667, 0.4136], ["N", 0.3333, 0.1667, 0.4136], ["N", 0.5, 0.5, 0.4136], ["N", 0.6667, 0.8333, 0.4136], ["N", 0.5, 0.0, 0.4136], ["N", 0.6667, 0.3333, 0.4136], ["N", 0.8333, 0.6667, 0.4136], ["N", 0.8333, 0.1667, 0.4136], ["Ga", 0.0, 0.5, 0.3724], ["Ga", 0.1667, 0.8333, 0.3724], ["Ga", 0.0, 0.0, 0.3724], ["Ga", 0.1667, 0.3333, 0.3724], ["Ga", 0.3333, 0.6667, 0.3724], ["Ga", 0.3333, 0.1667, 0.3724], ["Ga", 0.5, 0.5, 0.3724], ["Ga", 0.6667, 0.8333, 0.3724], ["Ga", 0.5, 0.0, 0.3724], ["Ga", 0.6667, 0.3333, 0.3724], ["Ga", 0.8333, 0.6667, 0.3724], ["Ga", 0.8333, 0.1667, 0.3724], ["N", 0.1667, 0.6667, 0.3589], ["N", 0.3333, 1.0, 0.3589], ["N", 0.1667, 0.1667, 0.3589], ["N", 0.3333, 0.5, 0.3589], ["N", 0.5, 0.8333, 0.3589], ["N", 0.5, 0.3333, 0.3589], ["N", 0.6667, 0.6667, 0.3589], ["N", 0.8333, 1.0, 0.3589], ["N", 0.6667, 0.1667, 0.3589], ["N", 0.8333, 0.5, 0.3589], ["N", 0.0, 0.8333, 0.3589], ["N", 1.0, 0.3333, 0.3589], ["H", 0.3333, 1.0, 0.3374], ["H", 0.1667, 0.1667, 0.3374], ["H", 0.3333, 0.5, 0.3374], ["H", 0.5, 0.8333, 0.3374], ["H", 0.6667, 0.6667, 0.3374], ["H", 0.6667, 0.1667, 0.3374], ["H", 0.8333, 0.5, 0.3374], ["H", 0.0, 0.8333, 0.3374], ["H", 1.0, 0.3333, 0.3374], ["Ga", 0.9808, 0.4907, 0.0018], ["Ga", 0.1683, 0.8412, 0.9998], ["Ga", 0.9952, 0.0051, 0.9966], ["Ga", 0.1424, 0.3041, 0.9971], ["Ga", 0.3305, 0.6642, 0.0015], ["Ga", 0.3382, 0.1685, 0.0002], ["Ga", 0.4919, 0.4974, 0.9971], ["Ga", 0.6655, 0.835, 0.0045], ["Ga", 0.4983, 0.0, 0.002], ["Ga", 0.6815, 0.3415, 0.0018], ["Ga", 0.8412, 0.6732, 0.9995], ["Ga", 0.8276, 0.1695, 0.9992], ["N", 0.1592, 0.6636, 0.011], ["N", 0.3349, 0.0019, 0.0155], ["N", 0.1701, 0.1617, 0.0138], ["N", 0.3206, 0.4854, 0.0109], ["N", 0.4986, 0.833, 0.0155], ["N", 0.5079, 0.3408, 0.0114], ["N", 0.6631, 0.6641, 0.0105], ["N", 0.8298, 0.0035, 0.0141], ["N", 0.6653, 0.1684, 0.0148], ["N", 0.8328, 0.5131, 0.0175], ["N", 0.0013, 0.8405, 0.0129], ["N", 0.9962, 0.3312, 0.0131], ["Ga", 0.1651, 0.6668, 0.0539], ["Ga", 0.3334, 0.0006, 0.0554], ["Ga", 0.167, 0.1657, 0.0543], ["Ga", 0.3308, 0.496, 0.0534], ["Ga", 0.4999, 0.8342, 0.0559], ["Ga", 0.5012, 0.3343, 0.0538], ["Ga", 0.6665, 0.6647, 0.0542], ["Ga", 0.8347, 0.0018, 0.0549], ["Ga", 0.6669, 0.1666, 0.0552], ["Ga", 0.8332, 0.5018, 0.0567], ["Ga", 0.0005, 0.8351, 0.0539], ["Ga", 0.0002, 0.3326, 0.0545], ["N", 0.0, 0.5, 0.0682], ["N", 0.1667, 0.8333, 0.0682], ["N", 0.0, 0.0, 0.0682], ["N", 0.1667, 0.3333, 0.0682], ["N", 0.3333, 0.6667, 0.0682], ["N", 0.3333, 0.1667, 0.0682], ["N", 0.5, 0.5, 0.0682], ["N", 0.6667, 0.8333, 0.0682], ["N", 0.5, 0.0, 0.0682], ["N", 0.6667, 0.3333, 0.0682], ["N", 0.8333, 0.6667, 0.0682], ["N", 0.8333, 0.1667, 0.0682], ["Ga", 0.0, 0.5, 0.1095], ["Ga", 0.1667, 0.8333, 0.1095], ["Ga", 0.0, 0.0, 0.1095], ["Ga", 0.1667, 0.3333, 0.1095], ["Ga", 0.3333, 0.6667, 0.1095], ["Ga", 0.3333, 0.1667, 0.1095], ["Ga", 0.5, 0.5, 0.1095], ["Ga", 0.6667, 0.8333, 0.1095], ["Ga", 0.5, 0.0, 0.1095], ["Ga", 0.6667, 0.3333, 0.1095], ["Ga", 0.8333, 0.6667, 0.1095], ["Ga", 0.8333, 0.1667, 0.1095], ["N", 0.1667, 0.6667, 0.123], ["N", 0.3333, 1.0, 0.123], ["N", 0.1667, 0.1667, 0.123], ["N", 0.3333, 0.5, 0.123], ["N", 0.5, 0.8333, 0.123], ["N", 0.5, 0.3333, 0.123], ["N", 0.6667, 0.6667, 0.123], ["N", 0.8333, 1.0, 0.123], ["N", 0.6667, 0.1667, 0.123], ["N", 0.8333, 0.5, 0.123], ["N", 0.0, 0.8333, 0.123], ["N", 1.0, 0.3333, 0.123], ["Ga", 0.1667, 0.6667, 0.1642], ["Ga", 0.3333, 1.0, 0.1642], ["Ga", 0.1667, 0.1667, 0.1642], ["Ga", 0.3333, 0.5, 0.1642], ["Ga", 0.5, 0.8333, 0.1642], ["Ga", 0.5, 0.3333, 0.1642], ["Ga", 0.6667, 0.6667, 0.1642], ["Ga", 0.8333, 1.0, 0.1642], ["Ga", 0.6667, 0.1667, 0.1642], ["Ga", 0.8333, 0.5, 0.1642], ["Ga", 0.0, 0.8333, 0.1642], ["Ga", 1.0, 0.3333, 0.1642], ["N", 0.0, 0.5, 0.1777], ["N", 0.1667, 0.8333, 0.1777], ["N", 0.0, 0.0, 0.1777], ["N", 0.1667, 0.3333, 0.1777], ["N", 0.3333, 0.6667, 0.1777], ["N", 0.3333, 0.1667, 0.1777], ["N", 0.5, 0.5, 0.1777], ["N", 0.6667, 0.8333, 0.1777], ["N", 0.5, 0.0, 0.1777], ["N", 0.6667, 0.3333, 0.1777], ["N", 0.8333, 0.6667, 0.1777], ["N", 0.8333, 0.1667, 0.1777], ["Ga", 0.0, 0.5, 0.2189], ["Ga", 0.1667, 0.8333, 0.2189], ["Ga", 0.0, 0.0, 0.2189], ["Ga", 0.1667, 0.3333, 0.2189], ["Ga", 0.3333, 0.6667, 0.2189], ["Ga", 0.3333, 0.1667, 0.2189], ["Ga", 0.5, 0.5, 0.2189], ["Ga", 0.6667, 0.8333, 0.2189], ["Ga", 0.5, 0.0, 0.2189], ["Ga", 0.6667, 0.3333, 0.2189], ["Ga", 0.8333, 0.6667, 0.2189], ["Ga", 0.8333, 0.1667, 0.2189], ["N", 0.1667, 0.6667, 0.2324], ["N", 0.3333, 1.0, 0.2324], ["N", 0.1667, 0.1667, 0.2324], ["N", 0.3333, 0.5, 0.2324], ["N", 0.5, 0.8333, 0.2324], ["N", 0.5, 0.3333, 0.2324], ["N", 0.6667, 0.6667, 0.2324], ["N", 0.8333, 1.0, 0.2324], ["N", 0.6667, 0.1667, 0.2324], ["N", 0.8333, 0.5, 0.2324], ["N", 0.0, 0.8333, 0.2324], ["N", 1.0, 0.3333, 0.2324], ["H", 0.3333, 1.0, 0.2539], ["H", 0.1667, 0.1667, 0.2539], ["H", 0.3333, 0.5, 0.2539], ["H", 0.5, 0.8333, 0.2539], ["H", 0.6667, 0.6667, 0.2539], ["H", 0.6667, 0.1667, 0.2539], ["H", 0.8333, 0.5, 0.2539], ["H", 0.0, 0.8333, 0.2539], ["H", 1.0, 0.3333, 0.2539], ["O", 0.7461, 0.5195, 0.8675], ["Si", 0.4441, 0.3776, 0.8698], ["Si", 0.9837, 0.0311, 0.6881], ["N", 0.0387, 0.8559, 0.9125], ["O", 0.3624, 0.4153, 0.6789], ["O", 0.8717, 0.8932, 0.9651], ["O", 0.8817, 0.7994, 0.8659], ["O", 0.9955, 0.6396, 0.8535], ["O", 0.4642, 0.7163, 0.7555], ["O", 0.9206, 0.1063, 0.7079], ["O", 0.6621, 0.4348, 0.938], ["O", 0.83, 0.2115, 0.6301], ["Si", 0.8481, 0.4621, 0.7014], ["N", 0.4144, 0.3118, 0.7262], ["Si", 0.5343, 0.3457, 0.6413], ["O", 0.708, 0.6872, 0.9249], ["O", 0.607, 0.9689, 0.771], ["Si", 0.9271, 0.6817, 0.7881], ["O", 0.2112, 0.4992, 0.9348], ["Si", 0.6166, 0.9327, 0.8561], ["Si", 0.2221, 0.1437, 0.8088], ["O", 0.5919, 0.0657, 0.6825], ["N", 0.1549, 0.2323, 0.8225], ["Si", 0.0258, 0.9613, 0.7629], ["O", 0.1363, 0.0371, 0.7376], ["Si", 0.8626, 0.6612, 0.8498], ["O", 0.6646, 0.9285, 0.9341], ["Si", 0.186, 0.8485, 0.9084], ["Si", 0.2503, 0.7276, 0.6511], ["Si", 0.5364, 0.8683, 0.7434], ["O", 0.337, 0.0424, 0.6977], ["Si", 0.7784, 0.6946, 0.6942], ["Si", 0.5875, 0.5183, 0.9277], ["O", 0.789, 0.3005, 0.8678], ["O", 0.3524, 0.8571, 0.7943], ["Al", 0.3062, 0.562, 0.7558], ["O", 0.1847, 0.2981, 0.634], ["O", 0.8104, 0.3618, 0.6744], ["O", 0.3577, 0.4467, 0.7682], ["O", 0.8556, 0.2609, 0.8179], ["O", 0.1026, 0.3661, 0.6804], ["Si", 0.1282, 0.5035, 0.6987], ["O", 0.397, 0.2067, 0.6304], ["O", 0.1492, 0.6202, 0.6753], ["O", 0.6673, 0.9019, 0.7234], ["O", 0.934, 0.9991, 0.6555], ["O", 0.5651, 0.8684, 0.8246], ["O", 0.7118, 0.2727, 0.7716], ["Si", 0.4194, 0.3486, 0.7616], ["O", 0.9408, 0.7907, 0.764], ["O", 0.245, 0.5378, 0.7215], ["N", 0.3709, 0.2208, 0.7859], ["Al", 0.8923, 0.7895, 0.9384], ["N", 0.8079, 0.6424, 0.8156], ["O", 0.5571, 0.3622, 0.675], ["Si", 0.8703, 0.2281, 0.8515], ["Si", 0.7167, 0.2459, 0.8044], ["O", 0.468, 0.5054, 0.9528], ["O", 0.0211, 0.2776, 0.8647], ["Si", 0.6318, 0.0533, 0.9427], ["O", 0.6562, 0.8912, 0.6504], ["O", 0.6266, 0.1432, 0.9169], ["O", 0.8861, 0.6551, 0.9612], ["Si", 0.4302, 0.9701, 0.6959], ["O", 0.7541, 0.7178, 0.6612], ["Si", 0.6872, 0.3585, 0.8588], ["O", 0.6744, 0.3358, 0.6284], ["Al", 0.6408, 0.7981, 0.9092], ["N", 0.4907, 0.0115, 0.9628], ["O", 0.7216, 0.3959, 0.7248], ["O", 0.7844, 0.1286, 0.9606], ["N", 0.3913, 0.8491, 0.6694], ["O", 0.2029, 0.9046, 0.9634], ["O", 0.405, 0.6953, 0.9669], ["O", 0.3065, 0.6495, 0.6299], ["Si", 0.2046, 0.3162, 0.6675], ["O", 0.0282, 0.158, 0.9684], ["O", 0.3064, 0.0962, 0.8324], ["O", 0.506, 0.4509, 0.84], ["Si", 0.9727, 0.9253, 0.8883], ["Si", 0.8258, 0.3468, 0.6415], ["Al", 0.2729, 0.1345, 0.7148], ["Si", 0.3524, 0.0286, 0.9521], ["O", 0.9849, 0.4713, 0.7151], ["O", 0.5653, 0.0931, 0.8097], ["O", 0.5178, 0.9921, 0.8679], ["O", 0.2205, 0.8302, 0.8761], ["O", 0.952, 0.4873, 0.6282], ["O", 0.8954, 0.9922, 0.7584], ["Si", 0.1323, 0.2211, 0.8561], ["Si", 0.3794, 0.5939, 0.9411], ["O", 0.5436, 0.0224, 0.6264], ["O", 0.8124, 0.841, 0.6146], ["O", 0.2809, 0.306, 0.8748], ["O", 0.2324, 0.6727, 0.8333], ["O", 0.8709, 0.5373, 0.7703], ["Si", 0.5536, 0.9581, 0.6556], ["Si", 0.8304, 0.9647, 0.7272], ["O", 0.527, 0.2659, 0.8749], ["O", 0.1758, 0.7971, 0.632], ["O", 0.7761, 0.0629, 0.8545], ["O", 0.8284, 0.3832, 0.9743], ["Al", 0.8355, 0.4845, 0.9455], ["Al", 0.456, 0.1736, 0.8129], ["Si", 0.4911, 0.4242, 0.6983], ["O", 0.6189, 0.5842, 0.7064], ["O", 0.5522, 0.4864, 0.6268], ["Al", 0.8723, 0.0354, 0.9457], ["O", 0.1, 0.0049, 0.7929], ["O", 0.1502, 0.5656, 0.8835], ["O", 0.4644, 0.6728, 0.9145], ["Al", 0.4975, 0.0967, 0.8915], ["O", 0.9633, 0.4866, 0.9248], ["O", 0.8674, 0.6146, 0.6946], ["Si", 0.784, 0.8622, 0.6474], ["Si", 0.7282, 0.4153, 0.758], ["O", 0.195, 0.7277, 0.9264], ["O", 0.6285, 0.8196, 0.8743], ["O", 0.0686, 0.0687, 0.873], ["Si", 0.1256, 0.5631, 0.9171], ["O", 0.6036, 0.4453, 0.772], ["O", 0.1561, 0.1538, 0.685], ["O", 0.2002, 0.5862, 0.7797], ["O", 0.0807, 0.7274, 0.7996], ["O", 0.3375, 0.0065, 0.916], ["Al", 0.6287, 0.4888, 0.8119], ["Si", 0.5168, 0.9292, 0.7992], ["Si", 0.1523, 0.6768, 0.8607], ["O", 0.4375, 0.9146, 0.7272], ["N", 0.6467, 0.3317, 0.8232], ["Si", 0.2135, 0.7034, 0.8003], ["N", 0.8797, 0.8675, 0.7058], ["O", 0.872, 0.9476, 0.912], ["O", 0.5101, 0.4665, 0.8983], ["O", 0.3659, 0.1747, 0.9617]]}, "definitions": "The barrier for holes is the channel's valence edge less the insulator's, and that for electrons is the insulator's conduction edge less the channel's. By our own rule, the glass's valence edge passes over one filled level for every 20 anions, which in oxides usually puts it 0.2 to 0.7 eV under the highest, and with nitrogen can put it further. Its conduction edge passes over up to as many empty levels that are spread over fewer than ten atoms.", "run_times": ["r²SCAN and HSE06 on the channel's crystal (4 atoms): 11 s on 16 vCPUs (Intel Xeon).", "melt, quench and vibrations of the glass with PET-MAD, 6 runs (118 atoms): 1,769 to 3,896 s each on 4 vCPUs (AMD EPYC).", "r²SCAN relaxation of the glass in the DFT code, 6 runs (118 atoms): 90 to 330 s each on 16 vCPUs (AMD EPYC, Intel Xeon).", "levels of the glass in the DFT code, once with HSE06 and twice with dielectric-dependent PBE0, 6 runs (118 atoms): 316 to 517 s each on 16 vCPUs (AMD EPYC, Intel Xeon).", "melt and quench of the insulator on the channel with PET-MAD, 10 runs (303 atoms): 811 to 2,519 s each on 16 vCPUs (AMD EPYC, Intel Xeon).", "r²SCAN relaxation of the stack in the DFT code, 10 runs (393 atoms): 406 to 1,847 s each on 16 vCPUs (AMD EPYC, Intel Xeon)."]}